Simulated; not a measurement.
{"formula": "Ga2PaBr6", "space_group": "R-3", "property": "relaxed structure and formation energy", "method": {"name": "r²SCAN+rVV10", "program": "dft", "known_error": "On compounds of Pa to Cm in our tests, with or without rVV10, it missed over 50 measured formation enthalpies by 0.07 to 0.08 eV per atom and 147 volumes by 2.2% on average. Its competing phases and elements may have used any of our builds. Put on one zero, their energies agreed within 0.13 meV per atom in nine of ten, but about one magnetic run in fifty ended in another state."}, "notes": ["The values with spin–orbit coupling rest on a further run, with no atom moved and the spins started along c. All the others leave it out. With Pa to Cm we haven't tested the coupling's effect on the formation energy against measurement, and it can differ much between functionals and between programs.", "The hull is built from a list of measured and predicted phases of these elements, in the same method. Most of those were relaxed by a learned potential and then loosely by DFT, which in a few left the potential's cell as it was.", "In our tests the cohesive energies of Th to Cm missed by up to 1 eV per atom.", "Our list of phases has no other structure of this formula, so none was compared.", "Few compounds of Pa have been made, so a missing competing phase is likelier than usual.", "A partly filled 5f shell has several states in r²SCAN, and a calculation can end in one that is up to 0.1 eV per atom above the lowest, with another gap and another ranking of the magnetic orders.", "The moments on protactinium are the spins alone, without the orbital moment, which opposes the spin and is usually as large or larger. The real moments on protactinium, and their order, may be quite different, or they may vanish.", "Protactinium has no stable isotope, so this crystal is radioactive.", "With spin–orbit coupling a gap in r²SCAN+rVV10 is usually too narrow, so it needn't be nearer the real one than the gap without.", "r²SCAN+rVV10 can choose the wrong magnetic order, or give one to a crystal that really has none."], "caution": "Some of these results are doubtful; see the notes after them.", "structure": {"cell": {"a": 7.489, "c": 19.039}, "sites": [["Ga", "6c", 0, 0, 0.2081], ["Pa", "3a", 0, 0, 0], ["Br", "18f", 0.0035, 0.4103, 0.7542]], "relaxed_in": "r²SCAN+rVV10", "before_relaxation": {"source": "a calculated one from the Alexandria database", "space_group": "R-3", "cell": {"a": 7.974, "c": 19.777}, "sites": [["Ga", "6c", 0, 0, 0.1977], ["Pa", "3a", 0, 0, 0], ["Br", "18f", 0.0355, 0.408, 0.7532]]}}, "values": {"formation_energy_eV_per_atom": -1.139, "energy_above_hull_meV_per_atom": 78, "cohesive_energy_eV_per_atom": 3.56, "band_gap_eV": 1.18, "gap_is_direct": false, "least_direct_gap_eV": 1.2, "density_g_per_cm3": 4.58, "volume_Å3_per_atom": 34.25, "magnetic_order": "ferromagnetic", "kind_of_order_is_decided_in_this_method": false, "net_moment_μB_per_formula_unit": 1.0, "formation_energy_with_spin_orbit_eV_per_atom": -1.135, "band_gap_with_spin_orbit_eV": 0.98, "dimensions_of_bonding": 3, "is_polar": false, "nearest_neighbours_Å": {"Pa–Br": 2.8, "Ga–Br": 3.14}, "neighbours": {"Ga": "6 Br (3 at 3.14 and 3 at 3.21 Å)", "Pa": "6 Br at 2.80 Å [PaBr₆ octahedron]", "Br": "1 Pa at 2.80 Å and 2 Ga at 3.14 and 3.21 Å"}, "shortest_distances_of_other_pairs_Å": {"Ga–Pa": 3.96}, "lowest_mixture_of_other_formulas": [{"formula": "PaBr4", "space_group": "I4_1/a", "share_of_atoms": 0.556, "formation_energy_eV_per_atom": -1.688, "structure_is_by_analogy": true}, {"formula": "GaBr2", "space_group": "C2/m", "share_of_atoms": 0.333, "formation_energy_eV_per_atom": -0.838, "structure_is_from": "Alexandria"}, {"formula": "Ga", "share_of_atoms": 0.111}], "energy_above_that_mixture_meV_per_atom": 78}, "notes_on_the_results": {"notes": ["DFT reaches this structure both by itself and after a learned potential has taken the relaxation's first steps. No distortion of lower symmetry was looked for, except any that an order of spins or orbitals brings, so the crystal may be unstable against one.", "Another state ties with parallel spins, which are shown by convention.", "Through its 6 Br, Ga shares a face with 1 Pa, edges with 3 Ga, and corners with 3 Pa. Through its 6 Br, Pa shares faces with 2 Ga, and corners with 6 Ga.", "The formation energy is relative to α-Ga, tetragonal Pa and solid Br₂.", "The PaBr₄ in the mixture lies 4 meV per atom below a measured form, which is in space group I4_1/amd (COD 1527192).", "The magnetic order is undecided, since the lowest states are too close to rank with confidence. The spins lie 7.5 Å or more apart and hardly couple, so they would be paramagnetic at all but the lowest temperatures.", "The gap depends on the order: in r²SCAN+rVV10 and on the same k-points, another state, with opposed spins and no net moment, has a gap that is 0.08 eV wider.", "The band gap is indirect, from Γ to the zone-boundary point k = (0.5, 0, 0.5). Both edges of the gap belong to the majority spin. The least direct gap within one spin lies at the zone-boundary point k = (0.5, 0, 0.5). r²SCAN puts the filled 5f levels of protactinium too high and the empty ones too low, so the real gap may be much wider than r²SCAN's, as it was by 1.5 to 2 eV in our tests of three dioxides. Here k is in the reciprocal axes of the conventional cell."]}, "run_times": {"relaxation_and_ground_state": ["The learned potential PET-MAD, first guess at the structure, which DFT may not use (9 atoms): 14 s on 4 vCPUs (Intel Xeon).", "r²SCAN+rVV10 single point, 6 runs: from 10 s (9 atoms, 25 k-points, spin-polarised, light settings) to 21 s (9 atoms, 3×3×3 k-mesh, spin-polarised) on 4 vCPUs (Intel Xeon), summing to 91 s.", "r²SCAN+rVV10 single point, 2 runs (18 atoms, 16 k-points, spin-polarised, light settings): 7 to 12 s each on 16 vCPUs (Intel Xeon).", "r²SCAN+rVV10 relaxation, 6 runs (spin-polarised): from 3 s (9 atoms, 25 k-points, 2 steps) to 21 s (18 atoms, 64 k-points, 2 steps) on 16 vCPUs, summing to 64 s.", "r²SCAN+rVV10 single point with band energies, 2 runs (9 atoms, 128 k-points, spin-polarised): 4 s (bands at 13 k-points) and 19 s (bands at 41 k-points) on 16 vCPUs.", "r²SCAN+rVV10 single point with band energies (9 atoms, 25 k-points, bands at 15 k-points, spin-polarised): 34 s on 4 vCPUs (Intel Xeon).", "r²SCAN+rVV10+SOC single point with band energies, 2 runs (9 atoms, 25 k-points): 16 s (bands at 15 k-points) and 17 s (with a search for the band edges over many further k-points) on 16 vCPUs (Intel Xeon).", "Together these used 46 vCPU-minutes."]}}